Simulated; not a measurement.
{"formula": "SnO2", "space_group": "P4_2/mnm", "property": "relaxed structure and ground state", "method": {"name": "vdW-DF3-opt2", "program": "VASP 6.6.1", "in_general": "The crystal is relaxed with density functional theory in VASP, a plane-wave PAW code, using vdW-DF3-opt2, a nonlocal van der Waals functional, with spin. DFT starts from a learned potential's guess (PET-MAD or PET-OMat) where that lies near the starting structure, and from the starting structure too where the guess goes far. A few collinear magnetic orders are tried wherever a moment survives, and the relaxation keeps the starting symmetry unless such an order lowers it. All this is at 0 K, for perfectly ordered crystals, without zero-point energy, spin–orbit coupling or a Hubbard U. VASP gives the energies, forces and stresses, and our own optimiser moves the atoms and the cell, with the stress corrected for the finite cutoff."}, "values": {"volume_Å3_per_atom": 12.31, "density_g_per_cm3": 6.77, "formation_energy_eV_per_atom": -1.819, "band_gap_eV": 0.84, "least_direct_gap_eV": 0.84, "magnetic_order": "none"}, "structure": {"cell": {"a": 4.783, "c": 3.229}, "sites": [["Sn", "2a", 0, 0, 0], ["O", "4f", 0.3062, 0.3062, 0]], "relaxed_in": "vdW-DF3-opt2", "starting_structure": "a measured one from the Crystallography Open Database", "before_relaxation": {"space_group": "P4_2/mnm", "cell": {"a": 4.737, "c": 3.186}, "sites": [["Sn", "2a", 0, 0, 0], ["O", "4f", 0.3056, 0.3056, 0]]}}, "measured": ["Measured at an unlisted temperature: a = 4.737 Å and c = 3.186 Å (Bolzan et al., Acta Crystallographica B, 1997; COD 2101853). The relaxed volume is 3.3% larger. In the measured cell, the relaxed fractional coordinates put every atom within 0.01 Å of its measured place."], "notes_on_the_results": {"notes": ["Relaxed SnO₂: space group P4_2/mnm, 6 atoms in the primitive cell, 12.31 Å³ per atom, 6.77 g/cm³", "Neighbours: Sn has 6 O (2 at 2.07 and 4 at 2.08 Å) [SnO₆ octahedron, angles 78 to 102°]. O has 3 Sn (1 at 2.07 and 2 at 2.08 Å). The shortest Sn–Sn distance is 3.23 Å.", "Formation energy: −1.819 eV per atom, from white Sn (space group I4_1/amd; vdW-DF3-opt2 puts this form 13 meV per atom lower than grey Sn) and O₂ molecules.", "Magnetism: no moments survive from a start with parallel spins.", "Band gap (vdW-DF3-opt2): 0.84 eV, direct, at Γ."]}, "run_times": {"this_calculation": ["VASP, vdW-DF3-opt2 single point, 2 runs (6 atoms): 29 s (250 k-points) and 30 s (72 k-points, spin-polarised, light settings) on 16 vCPUs.", "The learned potential PET-OMat, finite-difference Hessian to precondition DFT's relaxation (6 atoms): 9 s on 4 vCPUs (AMD EPYC).", "VASP, vdW-DF3-opt2 relaxation (6 atoms, 175 k-points, 3 steps): 97 s on 16 vCPUs (AMD EPYC).", "VASP, vdW-DF3-opt2 single point with band energies (6 atoms, 250 k-points, bands at 166 k-points): 64 s on 16 vCPUs (AMD EPYC).", "Together these used 59 vCPU-minutes."]}}